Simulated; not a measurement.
{"formula": "LaSeCl", "space_group": "Pnma", "property": "orbital make-up of the electronic states", "method": {"name": "r²SCAN+rVV10, with Löwdin's projections of the states", "program": "our DFT code", "known_error": "In our tests on 61 crystals, our DFT code and VASP agreed within 0.05 eV on a centre and 1 point on a share nine times in ten, but another choice of orbitals often changes a share by 10 to 60% of itself, and typically moves a centre by 0.1 eV, or by 0.3 for an early metal's d and 0.7 for a metal's p."}, "notes": ["Our DFT code projects the states on free atoms' orbitals, made orthogonal by Löwdin's method, and our own script averages over energy, so counts and shares are approximate.", "A shell's centre is the mean energy of the middle 80% of its filled states, over all its element's atoms, and its marks are the means around their 10% and 90% points. Its count includes its share of the bonds, so a formally empty shell has one too.", "Energies are from the valence-band top, and states are counted down to −12 eV, or −17 for La 5d, Se 4p and Cl 3p. A shell may have gaps between its marks, so its centre is a mean and needn't be a level. Weight in a distant band can pull a mark far out, and the centre too.", "The shares of the highest filled and the lowest empty state are means over any states that are degenerate with them. Those within 0.3 eV can differ, since a flatter band nearby can outweigh that state.", "The rest of the states lies in shells that aren't named, such as most elements' outer s, or in no orbital, as between the atoms. Most metals' empty p shells aren't projected on, so their neighbours' counts and shares take in part of that weight.", "The d shell of La is wide enough to take in part of the neighbours' states, so its weight in the filled states can be too high.", "The f shell of La is empty in the free atom, so its count is mixed in from other states, and its weight in the filled states depends much on the projection.", "r²SCAN puts the empty f levels of La too low, so their share of the lowest empty states can be too high.", "These states are calculated without spin–orbit coupling, which would split Se 4p.", "The remaining notes are on the crystal's structure and ground state.", "The gap in r²SCAN+rVV10 is typically 20 to 30% too narrow, by our tests."], "values": {"filled_shells": {"La 5d": {"electrons_per_atom": 1.6, "centre_eV": null, "lower_mark_eV": null, "upper_mark_eV": -1.0}, "La 4f": {"electrons_per_atom": 0.2, "centre_eV": -1.83, "lower_mark_eV": -4.8, "upper_mark_eV": -0.6}, "Se 4p": {"electrons_per_atom": 4.7, "centre_eV": -1.41, "lower_mark_eV": -3.0, "upper_mark_eV": -0.6}, "Cl 3p": {"electrons_per_atom": 5.4, "centre_eV": -4.14, "lower_mark_eV": -5.0, "upper_mark_eV": -2.4}}, "shares_within_0.3_eV_of_the_valence_band_top_percent": {"Se 4p": 78, "Cl 3p": 12, "La 5d": 4, "La 4f": 3, "the rest": 3}, "shares_within_0.3_eV_of_the_conduction_band_bottom_percent": {"La 5d": 75, "La 4f": 14, "Se 4p": 2, "Cl 3p": 1, "the rest": 8}, "shares_of_the_highest_filled_state_percent": {"Se 4p": 77, "Cl 3p": 16, "La 5d": 4, "La 4f": 1, "the rest": 2}, "shares_of_the_lowest_empty_state_percent": {"La 5d": 80, "La 4f": 9, "Se 4p": 2, "the rest": 9}}, "structure": {"cell": {"a": 7.606, "b": 4.347, "c": 9.101}, "sites": [["La", "4c", 0.2416, 0.25, 0.1312], ["Se", "4c", 0.0411, 0.25, 0.8282], ["Cl", "4c", 0.1345, 0.25, 0.44]], "relaxed_in": "r²SCAN+rVV10", "starting_structure": "a calculated one from the Materials Project"}, "ground_state": {"method": "r²SCAN+rVV10", "program": "our DFT code", "energy_above_hull_meV_per_atom": 0, "magnetic_order": "none"}, "notes_on_the_results": {"notes": ["Part of La 5d lies far down, among the s bands, which pull its lower mark down to −11.4 eV, and can pull its centre too, which comes out at −3.52 eV, so neither is given as a value."]}, "run_times": {"this_property": ["Our DFT code, r²SCAN+rVV10 single point with density of states (12 atoms, 72 k-points, 624-point k-mesh for the density of states): 26 s on 16 vCPUs (AMD EPYC)."]}}